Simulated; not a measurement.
{"series": "the O vacancy in a stack of SiO₂ on strained Si₀.₅Ge₀.₅(001), by its depth at interface 2, strained Si₀.₅Ge₀.₅(001) under SiO₂", "what_changes": "its depth, and with it the local bonds and strain, and the potential of any built-in field, which in a glass is an accident of this small cell", "about": "These values are gathered from the members' own records, and the series may have further members that aren't given here. A pair of members is compared in the methods that have both. The methods disagree on it if two put it in opposite orders, each by more than any stated margin, and it's otherwise too close to tell if one is within that margin. Signs are counted likewise. A percentage is null where the mean size is within the margin. Agreement between methods doesn't show that they're right.", "quantities": [{"quantity": "the formation energy of charge 0, in eV, with atoms exchanged with their elements", "methods_and_checks": ["Plane-wave PAW DFT, with waves that fade out about a cutoff of 510 eV and end at 561, the one k-point (¼, ¼, ¼) and 0.01 eV of Gaussian smearing. The meta-GGA r²SCAN and the screened hybrid HSE06 each relaxed all the atoms, at a fixed lattice. Each cell is a periodic stack of 200 to 350 atoms or so, and a charge's images are corrected for in a model of layered dielectrics. Each charge has the lowest form that a search found near that site with the charge kept at the defect. Where a level lies outside the stack's gap, one of its charges is only metastable, and may lie several eV over a form that gives its carrier to the bands. A layer's band edges are calculated apart, in the same functional on a k-mesh, and lined up by the potential at its inner atoms. They are the bulk material's, and lack a thin layer's confinement, though a monolayer's are those of the lone sheet. A crystal's have r²SCAN's shift from spin–orbit coupling, which nothing else has, and a glass's lie in the tails of its bands. Against 10 measured levels of dangling bonds at Si and SiC under SiO₂, HSE06 was 0.58 eV off on average (28% of the gap). That failed our check, as it did no better between like cases than predicting no change. On Si its +1/0 levels were on average 0.31 eV too low (28%), and its 0/−1 levels 0.13 eV too high (12%). On SiC those of a C adatom over a second-layer C, which may not be the measured centre, were 2.01 eV too high (62%). Against 46 measured levels of main-group defects in bulk crystals, placed in the middle of such stacks' channels, HSE06 gave a value for 43, and was 0.13 eV off on average (7% of the gap). That missed our marks, but beat predicting no change between like cases. Against 24 measured levels of transition metals placed likewise, HSE06 was 0.18 eV off on average (13% of the gap). That passed our check. Against 9 measured levels in insulators, which are less surely assigned, HSE06 gave a value for 7, and was 0.54 eV off on average (8% of the insulator's calculated gap), mostly too low. That missed our marks, but beat predicting no change between like cases. Against 36 measured valence offsets at insulators, HSE06 was 0.73 eV off on average (36% of their size), mostly too low. That missed our marks, but beat predicting no change between like cases. HSE06's isotropic hyperfine couplings were a median of 22% from 9 measured ones. That missed our marks, but beat predicting no change between like cases. On SiO₂ on strained Si₀.₅Ge₀.₅(001): The disorder of so small a cell leaves a built-in field of about 0.5 V/nm in the film, in HSE06, which shifts its levels with depth."], "members": [{"member": "5.6 Å into the amorphous SiO₂ from interface 2, strained Si₀.₅Ge₀.₅(001) under SiO₂ (at O182, which was bonded to two Si)", "HSE06": 5.69, "HISS": 6.13, "r²SCAN": 5.86}, {"member": "4.5 Å into the amorphous SiO₂ from interface 2, strained Si₀.₅Ge₀.₅(001) under SiO₂ (at O150, which was bonded to two Si)", "note": "A cell of twice the area moves HSE06's energy of charge +2 by +0.32 eV, so the values aren't converged to better than that.", "HSE06": 5.75, "HISS": 6.25, "r²SCAN": 5.9}, {"member": "3.0 Å into the amorphous SiO₂ from interface 2, strained Si₀.₅Ge₀.₅(001) under SiO₂ (at O165, which was bonded to two Si)", "HSE06": 6.13, "HISS": 6.64, "r²SCAN": 6.25}, {"member": "2.1 Å into the amorphous SiO₂ from interface 2, strained Si₀.₅Ge₀.₅(001) under SiO₂ (at O189, which was bonded to two Si)", "note": "In HSE06's charge +2 and +1 one of the stack's own H atoms has left its bond (Si1–H111), which makes another defect. Its energy and levels include that reaction.", "HSE06": 5.99, "HISS": 6.51, "r²SCAN": 6.11}, {"member": "0.7 Å into the amorphous SiO₂ from interface 2, strained Si₀.₅Ge₀.₅(001) under SiO₂ (at O160, which was bonded to two Si)", "note": "In HSE06 these atoms have left their sites in the clean stack, by up to 2.0 Å: in charge −1 and −2, Ge11. The energies and levels of such a charge include that rearrangement. In HSE06's charge −1 and −2 the defect's rebonding has left Ge24 short of a bond, about 4 Å away and 3.2 Å into the Si₀.₅Ge₀.₅ from interface 2, strained Si₀.₅Ge₀.₅(001) under SiO₂. A carrier on such an atom counts as staying at the defect, but the place given doesn't follow it there. A cell of twice the area moves HSE06's energy of charge −2 by +0.20 eV, so the values aren't converged to better than that.", "HSE06": 5.58, "HISS": 6.03, "r²SCAN": 5.72}, {"member": "0.1 Å into the Si₀.₅Ge₀.₅ from interface 2, strained Si₀.₅Ge₀.₅(001) under SiO₂ (at O205, which was bonded to two Si)", "HSE06": 5.25, "HISS": 5.68, "r²SCAN": 5.39}], "agreement": {"margin": 0.05, "all methods": {"on_each_member's_sign": {"agree": 6, "disagree": 0}, "on_each_pair's_order": {"agree": 14, "disagree": 0, "too_close_to_tell": 1}}, "HISS against HSE06": {"on_each_member's_sign": {"agree": 6, "disagree": 0}, "on_each_pair's_order": {"agree": 15, "disagree": 0}, "mean_difference": 0.475, "mean_absolute_difference_as_percent_of_the_mean_size": 8.3, "mean_absolute_difference_in_changes_between_members_as_percent_of_their_mean_size": 12.5}, "r²SCAN against HSE06": {"on_each_member's_sign": {"agree": 6, "disagree": 0}, "on_each_pair's_order": {"agree": 14, "disagree": 0, "too_close_to_tell": 1}, "mean_difference": 0.14, "mean_absolute_difference_as_percent_of_the_mean_size": 2.4, "mean_absolute_difference_in_changes_between_members_as_percent_of_their_mean_size": 6.0}}}, {"quantity": "the level +2/+1, in eV over the valence edge of Si₀.₅Ge₀.₅"}, {"quantity": "the level +2/0, in eV over the valence edge of Si₀.₅Ge₀.₅"}, {"quantity": "the level +1/0, in eV over the valence edge of Si₀.₅Ge₀.₅"}, {"quantity": "the formation energy of charge +2, in eV, with atoms exchanged with their elements and the Fermi level at the valence edge of Si₀.₅Ge₀.₅"}, {"quantity": "the formation energy of charge +1, in eV, with atoms exchanged with their elements and the Fermi level at the valence edge of Si₀.₅Ge₀.₅"}]}